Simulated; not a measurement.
{"formula": "WS2", "space_group": "P6_3/mmc", "property": "a dopant's or impurity's charge states, levels and formation energy", "of": {"defect": "interstitial Ti"}, "series": ["Guests between the atoms in WS2 (P6_3/mmc)", "Ti between the atoms in different crystals"], "results": {"r²SCAN+rVV10": {"method": {"name": "r²SCAN+rVV10 supercell at one k-point, searched from several starting structures in PBEsol, corrected for its size, and set against HSE06's band edges, with the energies of the states that are stable or nearly so from a larger supercell of 114 atoms at four k-points", "program": "VASP 6.6.1 for the supercells and the alignment of the band edges, and our DFT code for the host's permittivities, gap in HSE06 and competing phases, with our own scripts for the search, the relaxations and the size correction", "known_error": "As it's run here, against 10 measured levels of interstitials (all in Si or Ge), this method was 0.08 eV off on average, or 7% of the gap (18% at worst), where guessing mid-gap is 27% off. Any that it didn't find in the gap (2) count as at its edge. That passed our mark. The tests of the method as it's run here weren't blind: the calculation, and our rules for which values count, were refined after results on those cases had been seen, though nothing was fitted to them. Formation energies were checked only for 8 interstitial 3d metals in Si, and were 0.43 eV (16%) from measured ones on average, and mostly too low.", "formation_energies": "They are VASP's, all lowered by 0.07 eV, which is our DFT code's difference from it on single points at a charge of +2, each with its own elements. That is because VASP's PAW files here are lighter."}, "values": {"host_band_gap_in_HSE06_eV": 1.58, "stable_charges": [2, 1, 0], "further_charges_may_be_stable": true, "transition_levels": [{"charges": "+2/+1", "above_valence_band_eV": 0.82, "below_conduction_band_eV": 0.76}, {"charges": "+1/0", "above_valence_band_eV": 1.54, "below_conduction_band_eV": 0.04}], "formation_energy_with_fermi_level_at_valence_band_top_eV": {"+3": 2.45, "+2": 2.02, "+1": 2.85, "0": 4.39}, "formation_energy_with_fermi_level_in_mid_gap_eV": 3.6, "growth_for_these_energies": {"favours_the_defect": "most", "chemical_potentials_from_elements_at_0_K_eV": {"Ti": -2.13}, "in_equilibrium_with": ["elemental W", "solid Ti₂S₃ (structure by analogy)"]}, "unpaired_electrons": {"+2": 2, "+1": 3, "0": 4}}, "bader_charges": {"method": "Bader's partition of r²SCAN+rVV10's density in our DFT code, on VASP's structures and spins, in units of e. They are usually much smaller than formal charges.", "by_the_cell's_charge": {"+2": {"guest": 1.49, "nearest_neighbours": [{"element": "S", "count": 6, "mean_charge": -0.87, "in_the_perfect_crystal": -0.73}]}, "+1": {"guest": 1.32, "nearest_neighbours": [{"element": "S", "count": 6, "mean_charge": -0.88, "in_the_perfect_crystal": -0.73}]}, "0": {"guest": 1.31, "nearest_neighbours": [{"element": "S", "count": 6, "mean_charge": -0.89, "in_the_perfect_crystal": -0.73}]}}}, "second_code": {"method": "Our DFT code repeated the stable states in r²SCAN+rVV10 as single points on VASP's structures and spins, with its own PAW files and its own energies of the elements. It then searched each for a lower electronic state, with the spin free and the atoms held. The structures, the band edges, any change in a larger supercell and any hydrogen-like estimate are taken from the first calculation, so those aren't checked.", "levels_above_valence_band": {"(+2/+1)": {"VASP_eV": 0.82, "dft_eV": 0.82, "difference_as_percent_of_the_gap": -0.3}, "(+1/0)": {"VASP_eV": 1.54, "dft_eV": 1.54, "difference_as_percent_of_the_gap": -0.1}}, "formation_energy_from_the_elements_in_mid_gap": {"VASP_eV": 1.54, "dft_eV": 1.47, "difference_as_percent": -4.7}, "search_by_charge": {"+2": "It found no state more than 0.05 eV lower.", "+1": "It found no state more than 0.05 eV lower.", "0": "It found no state more than 0.05 eV lower."}}}, "HSE06": {"method": {"name": "HSE06 supercell at one k-point, with the atoms relaxed from where r²SCAN+rVV10 left them after a search in PBEsol, and corrected for its size, with r²SCAN+rVV10's changes of energy in a larger supercell of 114 atoms at four k-points", "program": "Our DFT code, after the semilocal runs in VASP 6.6.1, with our own scripts for the search, the relaxations and the size correction", "known_error": "As it's run here, against 9 measured levels of interstitials (all in Si or Ge), this method was 0.13 eV off on average, or 12% of the gap (28% at worst), where guessing mid-gap is 26% off. Any that it didn't find in the gap (2) count as at its edge. That missed our pass mark, since it lacked over a fifth of the levels. It gave no value for 1 more. The tests of the method as it's run here weren't blind: the calculation, and our rules for which values count, were refined after results on those cases had been seen, though nothing was fitted to them."}, "values": {"host_band_gap_eV": 1.59, "stable_charges": [2, 1, 0], "further_charges_may_be_stable": true, "transition_levels": [{"charges": "+2/+1", "above_valence_band_eV": 0.99, "below_conduction_band_eV": 0.6}, {"charges": "+1/0", "above_valence_band_eV": 1.46, "below_conduction_band_eV": 0.13, "doubt": "One of its states may have a widely spread carrier, so it is less sure"}], "capture_of_a_carrier": {"check_of_the_relaxation_energy": {"method": "r²SCAN+rVV10 in VASP, on its own structures, corrected for each cell's size", "in_the_first_supercell_at_one_k_point_eV": 0.08, "in_114_atoms_with_four_k_points_eV": 0.05}, "charge_before": 1, "captures": "hole", "zero_phonon_line_eV": 0.99, "relaxation_energy_eV": 0.04, "mean_phonon_energy_meV": null, "huang_rhys_factor": null, "classical_barrier_to_nonradiative_capture_eV": null, "emission_peak_if_radiative_eV": 0.95, "emission_width_at_300_K_eV": 0.1}}}, "DD-RSH-CAM": {"method": {"name": "DD-RSH-CAM supercell at one k-point, with the atoms relaxed from where r²SCAN+rVV10 left them after a search in PBEsol, and corrected for its size, with r²SCAN+rVV10's changes of energy in a larger supercell of 114 atoms at four k-points", "program": "Our DFT code, after the semilocal runs in VASP 6.6.1, with our own scripts for the search, the relaxations and the size correction", "known_error": "As it's run here, against 9 measured levels of interstitials (all in Si or Ge), this method was 0.23 eV off on average, or 20% of the gap (54% at worst), and mostly too high, where guessing mid-gap is 26% off. Any that it didn't find in the gap (2) count as at its edge. That missed our pass mark, since it lacked over a fifth of the levels. It gave no value for 1 more. The tests of the method as it's run here weren't blind: the calculation, and our rules for which values count, were refined after results on those cases had been seen, though nothing was fitted to them."}, "values": {"host_band_gap_eV": 1.62, "stable_charges": [2, 1, 0], "further_charges_may_be_stable": true, "transition_levels": [{"charges": "+2/+1", "above_valence_band_eV": 1.16, "below_conduction_band_eV": 0.45}, {"charges": "+1/0", "above_valence_band_eV": 1.4, "below_conduction_band_eV": 0.22, "doubt": "One of its states may have a widely spread carrier, so it is less sure"}], "capture_of_a_carrier": {"check_of_the_relaxation_energy": {"method": "r²SCAN+rVV10 in VASP, on its own structures, corrected for each cell's size", "in_the_first_supercell_at_one_k_point_eV": 0.08, "in_114_atoms_with_four_k_points_eV": 0.05}, "charge_before": 1, "captures": "hole", "zero_phonon_line_eV": 1.16, "relaxation_energy_eV": 0.05, "mean_phonon_energy_meV": null, "huang_rhys_factor": null, "classical_barrier_to_nonradiative_capture_eV": null, "emission_peak_if_radiative_eV": 1.11, "emission_width_at_300_K_eV": 0.12}}}}, "formation_energy_from_the_elements_in_mid_gap": {"about": "The guest comes from its element at 0 K, and any atom that it replaces returns to its own, so no compound limits their chemical potentials. The Fermi level is in the middle of HSE06's gap, and each method has its own lowest charge there. The elements have r²SCAN's structures and magnetic orders in each method, but for weak moments and moves worth under 0.05 eV, and any change that r²SCAN found in a larger supercell is added in each. Unless it's noted otherwise, the r²SCAN and rev-vdW-DF2 values are VASP's, shifted by our DFT code's difference from it on single points in r²SCAN. The HSE06 value comes from the same code and supercells as its levels, with no dispersion forces. The rev-vdW-DF2 value comes from single points in VASP on r²SCAN's structures and spins, at each charge within 0.5 eV of the lowest in r²SCAN. HSE06's and rev-vdW-DF2's formation energies haven't been checked against measurements. The charge in mid-gap is +2 in r²SCAN+rVV10, +2 in HSE06, +1 in rev-vdW-DF2. HSE06's value rests on elemental Ti, and a hybrid is poorly suited to a metal with partly filled d bands.", "r²SCAN+rVV10": {"program": "VASP, shifted towards our DFT code", "charge": 2, "energy_eV": 1.47}, "HSE06": {"program": "our DFT code", "charge": 2, "energy_eV": 1.4, "by_charge_with_fermi_level_at_valence_band_top_eV": {"+2": -0.19, "+1": 0.79, "0": 2.25}}, "rev-vdW-DF2": {"program": "VASP, shifted towards our DFT code", "charge": 1, "energy_eV": 1.89}, "agreement": {"on_the_sign": "they agree", "spread_eV": 0.49, "spread_as_percent_of_the_mean_size": 31}}, "explaining_quantities": {"about": "These are for the first supercell, and the charges that came out stable, except those whose energy is only an estimate. Each functional relaxes from the last one's structure, and stops once it's predicted to gain under 8 meV more (16 in r²SCAN, after its first step), so distances may be a few hundredths of an Å off its own minimum, or still the last one's. One k-point can split bonds that should be equal, by as much as 6% for a soft centre in a narrow gap, and so a splitting of that size doesn't show a real distortion. A guest's move off its site may be false too. Orbitals are Kohn–Sham ones at the supercell's one k-point, which misses the band edges, and count from that functional's own valence-band top with no correction for the cell's charge, so they aren't transition levels. The nearest atoms needn't all be bonded.", "host_band_edges_on_r²SCAN+rVV10's_structure_with_the_mean_potentials_aligned": {"r²SCAN+rVV10": {"valence_band_top_eV": 0.0, "conduction_band_bottom_eV": 1.15}, "HSE06": {"valence_band_top_eV": -0.25, "conduction_band_bottom_eV": 1.33}}, "host_static_permittivity_in_r²SCAN_principal_values": [5.4, 13.3, 13.3], "r²SCAN+rVV10": {"moments_and_shares": "within VASP's atomic spheres", "by_charge": {"+2": {"no_atom_moved_in_this_functional": true, "nearest_atoms_Å": {"S": [2.46, 2.46, 2.47, 2.47, 2.48, 2.48]}, "largest_move_of_a_host_atom_Å": 0.09, "the_cell's_moment_μB": 2, "moment_on_the_guest_μB": 1.5, "highest_filled_orbital": {"eV": 0.21, "percent_on_the_guest": 76}, "lowest_empty_orbital": {"eV": 1.12, "percent_on_the_guest": 71}}, "+1": {"no_atom_moved_in_this_functional": true, "nearest_atoms_Å": {"S": [2.47, 2.47, 2.47, 2.48, 2.48, 2.48]}, "largest_move_of_a_host_atom_Å": 0.13, "the_cell's_moment_μB": 3, "moment_on_the_guest_μB": 1.79, "highest_filled_orbital": {"eV": 0.95, "percent_on_the_guest": 69}, "lowest_empty_orbital": {"eV": 1.42, "percent_on_the_guest": 7}}, "0": {"nearest_atoms_Å": {"S": [2.46, 2.46, 2.47, 2.48, 2.48, 2.48]}, "largest_move_of_a_host_atom_Å": 0.12, "the_cell's_moment_μB": 4, "moment_on_the_guest_μB": 1.81, "highest_filled_orbital": {"eV": 1.32, "percent_on_the_guest": 9}, "lowest_empty_orbital": {"eV": 1.43, "percent_on_the_guest": 4}}}}, "HSE06": {"moments_and_shares": "Hirshfeld's and Voronoi's, in our DFT code", "by_charge": {"+2": {"nearest_atoms_Å": {"S": [2.49, 2.49, 2.49, 2.49, 2.5, 2.5]}, "largest_move_of_a_host_atom_Å": 0.1, "the_cell's_moment_μB": 2, "moment_on_the_guest_μB": 1.61, "highest_filled_orbital": {"eV": -0.29, "percent_on_the_guest": 41}, "lowest_empty_orbital": {"eV": 1.79, "percent_on_the_guest": 21}}, "+1": {"nearest_atoms_Å": {"S": [2.48, 2.49, 2.49, 2.49, 2.49, 2.5]}, "largest_move_of_a_host_atom_Å": 0.13, "the_cell's_moment_μB": 3, "moment_on_the_guest_μB": 1.96, "highest_filled_orbital": {"eV": 0.93, "percent_on_the_guest": 59}, "lowest_empty_orbital": {"eV": 1.9, "percent_on_the_guest": 4}}, "0": {"nearest_atoms_Å": {"S": [2.47, 2.47, 2.48, 2.49, 2.49, 2.49]}, "largest_move_of_a_host_atom_Å": 0.13, "the_cell's_moment_μB": 4, "moment_on_the_guest_μB": 1.95, "highest_filled_orbital": {"eV": 1.54, "percent_on_the_guest": 4}, "lowest_empty_orbital": {"eV": 1.9, "percent_on_the_guest": 2}}}}, "DD-RSH-CAM": {"moments_and_shares": "Hirshfeld's and Voronoi's, in our DFT code", "by_charge": {"+2": {"nearest_atoms_Å": {"S": [2.49, 2.49, 2.49, 2.49, 2.5, 2.5]}, "largest_move_of_a_host_atom_Å": 0.09, "the_cell's_moment_μB": 2, "moment_on_the_guest_μB": 1.62, "highest_filled_orbital": {"eV": -0.39, "percent_on_the_guest": 5}, "lowest_empty_orbital": {"eV": 1.89, "percent_on_the_guest": 6}}, "+1": {"nearest_atoms_Å": {"S": [2.48, 2.49, 2.49, 2.49, 2.49, 2.5]}, "largest_move_of_a_host_atom_Å": 0.13, "the_cell's_moment_μB": 3, "moment_on_the_guest_μB": 1.82, "highest_filled_orbital": {"eV": 1.28, "percent_on_the_guest": 27}, "lowest_empty_orbital": {"eV": 1.89, "percent_on_the_guest": 4}}, "0": {"nearest_atoms_Å": {"S": [2.47, 2.47, 2.49, 2.49, 2.49, 2.49]}, "largest_move_of_a_host_atom_Å": 0.12, "the_cell's_moment_μB": 4, "moment_on_the_guest_μB": 1.79, "highest_filled_orbital": {"eV": 1.43, "percent_on_the_guest": 4}, "lowest_empty_orbital": {"eV": 1.9, "percent_on_the_guest": 3}}}}}, "structure": {"host": {"relaxed_in": "r²SCAN+rVV10", "relaxed_by": "our DFT code", "cell": {"a": 3.17, "c": 12.494}, "sites": [["W", "2c", "1/3", "2/3", 0.25], ["S", "4f", "1/3", "2/3", 0.6249]], "starting_structure": "a measured one from the Crystallography Open Database"}, "defect_in_r²SCAN+rVV10": {"supercell_vectors_Å": [[9.511, 0.0, 0.0], [4.756, 8.237, 0.0], [0.0, 0.0, 12.494]], "the_16_nearest_atoms_from_the_guest_by_charge_Å": {"+2": [["S", -1.6, -0.9, -1.65], ["S", -1.59, 0.92, 1.64], ["S", 1.61, -0.9, -1.64], ["S", 0.02, -1.85, 1.64], ["S", 1.61, 0.91, 1.65], ["S", 0.0, 1.86, -1.64], ["W", 0.01, -1.82, -3.19], ["W", 0.0, 1.84, 3.19], ["W", -1.59, -0.93, 3.19], ["W", -1.59, 0.95, -3.2], ["W", 1.61, 0.95, -3.19], ["W", 1.61, -0.94, 3.2], ["S", 0.01, -3.64, -1.62], ["S", -3.16, -1.83, 1.62], ["S", 0.01, 3.66, 1.62], ["S", -3.17, 1.85, -1.62]], "+1": [["S", -1.56, -0.89, -1.69], ["S", -1.56, 0.9, 1.69], ["S", 1.58, -0.89, -1.68], ["S", 1.57, 0.89, 1.69], ["S", 0.01, -1.82, 1.68], ["S", 0.0, 1.83, -1.68], ["W", 0.01, -1.83, -3.24], ["W", 0.0, 1.84, 3.24], ["W", -1.6, 0.95, -3.24], ["W", -1.6, -0.94, 3.24], ["W", 1.61, -0.94, 3.25], ["W", 1.61, 0.95, -3.24], ["S", 0.0, -3.64, -1.64], ["S", 0.01, 3.65, 1.64], ["S", -3.16, -1.84, 1.65], ["S", -3.16, 1.85, -1.64]], "0": [["S", -1.57, 0.9, 1.67], ["S", 0.0, 1.8, -1.68], ["S", 1.57, -0.93, -1.66], ["S", 1.59, 0.9, 1.68], ["S", 0.01, -1.83, 1.67], ["S", -1.58, -0.92, -1.68], ["W", 0.0, 1.84, 3.24], ["W", 1.61, 0.9, -3.24], ["W", -1.6, -0.93, 3.24], ["W", -1.61, 0.92, -3.24], ["W", 0.01, -1.87, -3.24], ["W", 1.62, -0.95, 3.24], ["S", -3.17, 1.81, -1.63], ["S", 0.01, 3.65, 1.63], ["S", 3.17, 1.81, -1.63], ["S", -3.16, -1.84, 1.63]]}}}, "notes": {"on all the methods": ["Charges from +4 to 0 were calculated, in a supercell of 54 atoms whose images lie 9.5 Å apart. There, at one mean-value k-point, away from Γ, VASP relaxed 59 defect structures with PBEsol, and then, with r²SCAN+rVV10, the best at each charge that the defect held. A relaxation stops, often at its first step in the second functional, once it is predicted to gain under 4 meV more in the first or 8 meV in the second (16 after its first step), and that gain is counted. One that runs out of steps may have up to 50 meV left. The size correction (after Kumagai and Oba) uses a static permittivity of 5.4 to 13.3 by axis. That correction takes the crystal as uniform, and served for the search's comparisons of sites, structures and spins in PBEsol and r²SCAN+rVV10, and for relaxation energies. For the formation energies and levels it was then replaced, in each functional and supercell, by a like correction for a Gaussian charge in a stack of dielectric slabs, one for each layer, with 0.8 Å of vacuum between them and the same overall permittivities. That includes a dipole across the nearest gap between layers, whose size was matched to the far atoms' potentials. None of the tests against measurements used the slabs. Of the structures in PBEsol, 40 began from random places, at charges of +3, +2, +1 and 0. Where PBEsol left other forms near the best there, the lowest few were relaxed in r²SCAN+rVV10 too. That stage found no clearly lower state that is counted.", "Only its likeliest places and some random ones were calculated, so a lower one may have been missed.", "A guest that takes a host atom's site, and leaves that atom between the others, can count as this defect too, but the search often misses such forms. The values aren't compared with those of the two as separate defects, which may cost less.", "Only the nearest neighbours are listed, so longer bonds may be left out.", "Every value leaves out spin–orbit coupling, which in r²SCAN+rVV10 narrows the host's gap by 0.05 eV (4%).", "The host was relaxed with its symmetry kept. On a coarser k-mesh that both codes took, VASP's gap with the supercell's PAW files differs from our DFT code's in HSE06 by +0.033 eV (+2.1%), and in DD-RSH-CAM by +0.042 eV (+2.6%). The conduction-band bottom is set by our DFT code's gap, so depths below it from VASP's cells would change by as much against VASP's own.", "DD-RSH-CAM's share of exact exchange comes from the electronic permittivity in r²SCAN, and wasn't made self-consistent. Fitted to the screening in the random-phase approximation on r²SCAN's bands, its inverse range is 1.40 Å⁻¹.", "The search can still miss a lower structure. In 91 settled defects of a random sample, twelve further random starting structures at each charge that they held lowered the least energy at some Fermi level by over 0.1 eV in 11, in r²SCAN's first supercell. The median of those falls was 0.4 eV (17% of the gap), and the largest 1.9 eV. Counting unstable charges too, 27 of 424 states fell by over 0.1 eV. This record's values include no such further random structures.", "To scale any error here, 0.1 eV is 6.3% of this crystal's gap in HSE06. The tests and other runs of ours that the methods' notes cite mostly used earlier builds of the programs."], "on r²SCAN+rVV10": ["Aligned by the mean electrostatic potential, HSE06's valence-band top lies 0.25 eV below r²SCAN+rVV10's, and its conduction-band bottom 0.19 eV above r²SCAN+rVV10's, whose gap is 1.15 eV with the supercell's settings. Unless it is said below, a deep level stays put while those edges move, so its depth changes by that edge's shift.", "With r²SCAN+rVV10, VASP also relaxed the states that are stable or nearly so in a larger supercell, of 114 atoms whose images lie 13.8 Å apart, and corrected them likewise. That changed their energies by 0.00 eV at +3, −0.01 eV at +2, −0.07 eV at +1 and −0.21 eV at 0. In that cell they and the perfect crystal were last relaxed with four k-points in place of one, which by itself changed their energies by up to 0.01 eV, except that a state with a trapped or a widely spread carrier kept one, and takes that change from a state without it. The results include those changes, while the structures and the relaxation that follows a capture are the first cell's. Any other charge takes the change of the nearest one that was repeated. Counting from the valence-band top, the first cell alone gave (+2/+1) at 0.88 eV; (+1/0) not settled.", "At a charge of 0 the electron has a wide orbital made of the band's own states, so that electron's energy is counted from the conduction-band bottom, and moves with it from r²SCAN to HSE06.", "At a charge of +2, with two unpaired electrons and 80% of the atoms' spin on one Ti, it has 6 S at 2.47 Å. At a charge of +1, with three unpaired electrons and 67% of the atoms' spin on one Ti, it has 6 S at 2.47 Å. At a charge of 0, with four unpaired electrons and 54% of the atoms' spin on one Ti, it has 6 S at 2.47 Å.", "From its element at 0 K, whatever else that would form, it costs 2.14 eV less.", "At a charge of +1 the defect can capture a hole from the valence-band top, which frees 0.83 eV. The atoms then move, by 2.2 amu^½ Å in mass-weighted distance, and give 0.08 eV to phonons, so the emission peaks at 0.74 eV. By the forces that set off that motion, the phonons' mean energy is 33 meV, and so the Huang–Rhys factor is 2.4. That makes the band 0.12 eV wide at half its height in the cold, and 0.16 eV at 300 K. The two states' parabolas cross 1.7 eV up, which is the classical barrier to capture without light. Any error in HSE06's gap passes into these energies. Stiff modes rule the phonons' mean energy, so the Huang–Rhys factor is a lower bound. This isn't the light of a transition within Ti's own d or f shells, which wasn't calculated. In our tests of an earlier version of this method in GaN, emission peaks were 0.15 to 0.9 eV too low, or 4 to 26% of its gap.", "Each layer's mean position in its plane was held, since in a supercell one defect can make whole layers slide, as it couldn't in a large crystal. Where Ti has a partly filled d or f shell, its levels are less sure, since r²SCAN misplaces such a shell. No run was made at a negative charge, since the search stops where PBEsol shows no level of the defect's own for more electrons, so such a state isn't ruled out.", "With the Fermi level at the valence-band top, the formation energy is 3.59 eV at a charge of +4. By these runs that charge is never stable, and in a larger cell the defect may not keep it.", "The size correction reaches 1.9 eV in the first supercell, so the energy at a charge of +3 is less sure.", "The chemical potentials rest on energies at 0 K in r²SCAN+rVV10, by our DFT code, of the elements, the host and any competing phases, each relaxed within its symmetry and searched for lower magnetic states in small cells. Those phases were picked from lists of known and predicted crystals by earlier calculations and learned potentials' estimates, so one may have been missed. Unmeasured cells that seem to be only the host with a little of the guest weren't counted.", "The potentials depend on a compound of which our lists have no measured structure. If it isn't really so stable, the defect would usually cost less."], "on HSE06": ["Our DFT code then relaxed the perfect cell and five of the defect's structures in HSE06, on the same lattice but without dispersion forces. The perfect cell's atoms moved by up to 0.01 Å, which gained 0.04 eV, and the defect's structures were given the same moves beforehand. The valence-band top and the gap of 1.59 eV are HSE06's by our DFT code for the crystal's own cell, whose atoms were relaxed likewise, but on a k-mesh and with its symmetry kept. That widened the gap by 0.01 eV.", "A carrier is widely spread in the hybrid. Such an electron's level is less sure, and for interstitial 3d metals in Si has come out too shallow.", "At each structure's end our DFT code searched for a lower electronic state, with the net spin free. The atoms were held in that search, so it can miss a state that is lower only once they have moved. At a charge of +4 it found a state 0.37 eV lower, with a net moment of 0.0 μB, which isn't counted, since a carrier is in a band or a wide orbital there, which gains too much by exchange with itself in so small a cell.", "With r²SCAN+rVV10, VASP also relaxed the states that are stable or nearly so in a larger supercell, of 114 atoms whose images lie 13.8 Å apart, and corrected them likewise. That changed their energies by 0.00 eV at +3, −0.01 eV at +2, −0.07 eV at +1 and −0.21 eV at 0. In that cell they and the perfect crystal were last relaxed with four k-points in place of one, which by itself changed their energies by up to 0.01 eV, except that a state with a trapped or a widely spread carrier kept one, and takes that change from a state without it. HSE06 wasn't run in that cell, and its energies at those charges are given the same changes. Any other charge takes the change of the nearest one that was repeated.", "As the Fermi level rises through the gap, the defect's charge goes from +2 to +1, then 0. (+2/+1) lies 0.99 eV above the valence-band top and 0.60 eV below the conduction-band bottom. (+1/0) lies 1.46 eV above the valence-band top and 0.13 eV below the conduction-band bottom. No negative state was found to be stable in the gap.", "Counting from the valence-band top, the study from r²SCAN+rVV10's energies, in HSE06's gap of 1.58 eV on r²SCAN's structure, has (+2/+1) at 0.83 eV; (+1/0) at 1.54 eV.", "At a charge of +2, with two unpaired electrons and 79% of the atoms' spin on one Ti, it has 6 S at 2.49 Å. At a charge of +1, with three unpaired electrons and 65% of the atoms' spin on one Ti, it has 6 S at 2.49 Å. At a charge of 0, with four unpaired electrons and 49% of the atoms' spin on one Ti, it has 6 S at 2.48 Å.", "The defect's own relaxation in HSE06 gained 0.01 eV at +4, 0.00 eV at +3, 0.02 eV at +2, 0.01 eV at +1 and 0.01 eV at 0. At a charge of 0 a carrier has a wide orbital, which in so small a cell gains up to 0.13 eV too much by exchange with itself, so it may be bound that much less.", "At a charge of +1 the defect can capture a hole from the valence-band top, which frees 0.99 eV. The atoms then move, by 1.8 amu^½ Å in mass-weighted distance, and give 0.04 eV to phonons, so the emission peaks at 0.95 eV. They relax too little within the cell for the phonons' energy to be told from noise, but by a classical estimate the band is 0.10 eV wide at half its height at 300 K. As it came, that energy is 32 meV, for a Huang–Rhys factor of 1.2, which is only for information. The two states' parabolas cross 6.2 eV up, which is the classical barrier to capture without light. Any error in HSE06's gap passes into these energies. This isn't the light of a transition within Ti's own d or f shells, which wasn't calculated. With so little relaxation the barrier can't be told from noise either. This hybrid's light, as it's calculated here, wasn't checked against measurement.", "Each layer's mean position in its plane was held, since in a supercell one defect can make whole layers slide, as it couldn't in a large crystal. Where Ti has a partly filled d or f shell, its levels are less sure, since its starting structures and spins come from semilocal functionals, and a hybrid too can misplace such a shell. No run was made at a negative charge, since the search stops where PBEsol shows no level of the defect's own for more electrons, so such a state isn't ruled out."], "on DD-RSH-CAM": ["Our DFT code then relaxed the perfect cell and five of the defect's structures in DD-RSH-CAM, on the same lattice but without dispersion forces. The perfect cell's atoms moved by up to 0.01 Å, which gained 0.03 eV, and the defect's structures were given the same moves beforehand. The valence-band top and the gap of 1.62 eV are DD-RSH-CAM's by our DFT code for the crystal's own cell, whose atoms were relaxed likewise, but on a k-mesh and with its symmetry kept. That widened the gap by 0.01 eV. DD-RSH-CAM's share of exact exchange falls from 100% at short range to 9% at long range, which is the inverse of the crystal's electronic permittivity, and is half way between at 0.3 Å. Where a band edge is made of d levels whose shell isn't full, DD-RSH-CAM's gap can be far too wide: by 1 to 3 eV in the monoxides from MnO to NiO (Liu et al., 2020, J. Phys.: Condens. Matter 32, 015502). In our tests it is 0.7 eV too wide in TiO₂, whose shell is empty, and in LiCoO₂, whose cobalt has no moment, it is 6.5 eV where HSE06 gives 4.2.", "A carrier is widely spread in the hybrid. Such an electron's level is less sure, and for interstitial 3d metals in Si has come out too shallow.", "At each structure's end our DFT code searched for a lower electronic state, with the net spin free. The atoms were held in that search, so it can miss a state that is lower only once they have moved. At a charge of +4 it found a state 0.47 eV lower, with a net moment of 0.0 μB, which isn't counted, since a carrier is in a band or a wide orbital there, which gains too much by exchange with itself in so small a cell.", "With r²SCAN+rVV10, VASP also relaxed the states that are stable or nearly so in a larger supercell, of 114 atoms whose images lie 13.8 Å apart, and corrected them likewise. That changed their energies by 0.00 eV at +3, −0.01 eV at +2, −0.07 eV at +1 and −0.21 eV at 0. In that cell they and the perfect crystal were last relaxed with four k-points in place of one, which by itself changed their energies by up to 0.01 eV, except that a state with a trapped or a widely spread carrier kept one, and takes that change from a state without it. DD-RSH-CAM wasn't run in that cell, and its energies at those charges are given the same changes. Any other charge takes the change of the nearest one that was repeated.", "As the Fermi level rises through the gap, the defect's charge goes from +2 to +1, then 0. (+2/+1) lies 1.16 eV above the valence-band top and 0.45 eV below the conduction-band bottom. (+1/0) lies 1.40 eV above the valence-band top and 0.22 eV below the conduction-band bottom. No negative state was found to be stable in the gap.", "Counting from the valence-band top, the study from r²SCAN+rVV10's energies, in HSE06's gap of 1.6 eV, has (+2/+1) at 0.83 eV; (+1/0) at 1.54 eV. That puts (+2/+1) 0.75 eV and (+1/0) 0.04 eV below HSE06's conduction-band bottom.", "At a charge of +2, with two unpaired electrons and 80% of the atoms' spin on one Ti, it has 6 S at 2.49 Å. At a charge of +1, with three unpaired electrons and 61% of the atoms' spin on one Ti, it has 6 S at 2.49 Å. At a charge of 0, with four unpaired electrons and 45% of the atoms' spin on one Ti, it has 6 S at 2.48 Å.", "The defect's own relaxation in DD-RSH-CAM gained 0.02 eV at +4, 0.00 eV at +3, 0.02 eV at +2, 0.02 eV at +1 and 0.02 eV at 0. At a charge of 0 a carrier has a wide orbital, which in so small a cell gains up to 0.18 eV too much by exchange with itself, so it may be bound that much less.", "At a charge of +1 the defect can capture a hole from the valence-band top, which frees 1.16 eV. The atoms then move, by 1.7 amu^½ Å in mass-weighted distance, and give 0.05 eV to phonons, so the emission peaks at 1.11 eV. They relax too little within the cell for the phonons' energy to be told from noise, but by a classical estimate the band is 0.12 eV wide at half its height at 300 K. As it came, that energy is 31 meV, for a Huang–Rhys factor of 1.6, which is only for information. The two states' parabolas cross 6.1 eV up, which is the classical barrier to capture without light. Any error in DD-RSH-CAM's gap passes into these energies. This isn't the light of a transition within Ti's own d or f shells, which wasn't calculated. With so little relaxation the barrier can't be told from noise either. This hybrid's light, as it's calculated here, wasn't checked against measurement.", "Each layer's mean position in its plane was held, since in a supercell one defect can make whole layers slide, as it couldn't in a large crystal. Where Ti has a partly filled d or f shell, its levels are less sure, since its starting structures and spins come from semilocal functionals, and a hybrid too can misplace such a shell. No run was made at a negative charge, since the search stops where PBEsol shows no level of the defect's own for more electrons, so such a state isn't ruled out."]}, "run_times": ["HSE06 single point, with a search for lower states, in our DFT code (54 atoms): 169 s on 8 vCPUs (AMD EPYC).", "HSE06 relaxation, with a search for lower states, in our DFT code (54 atoms): 97 s on 8 vCPUs (AMD EPYC).", "HSE06 band edges of the host in our DFT code (6 atoms): 5 s on 16 vCPUs (AMD EPYC).", "HSE06 relaxation of the host's own cell in our DFT code (6 atoms): 15 s on 8 vCPUs (AMD EPYC).", "HSE06 band edges of the host in our DFT code (6 atoms): 19 s on 8 vCPUs (AMD EPYC).", "HSE06 relaxation, with a search for lower states, in our DFT code, 5 runs (55 atoms): 20 to 35 s each on one H200.", "DD-RSH-CAM single point, with a search for lower states, in our DFT code (54 atoms): 373 s on 8 vCPUs (AMD EPYC).", "DD-RSH-CAM relaxation, with a search for lower states, in our DFT code (54 atoms): 121 s on 8 vCPUs (AMD EPYC).", "DD-RSH-CAM band edges of the host in our DFT code (6 atoms): 8 s on 16 vCPUs (AMD EPYC).", "DD-RSH-CAM relaxation of the host's own cell in our DFT code (6 atoms): 13 s on 8 vCPUs (AMD EPYC).", "DD-RSH-CAM band edges of the host in our DFT code (6 atoms): 12 s on 8 vCPUs (AMD EPYC).", "DD-RSH-CAM relaxation, with a search for lower states, in our DFT code, 5 runs (55 atoms): 36 to 46 s each on one H200.", "HSE06 single point, with a search for lower states, in our DFT code (55 atoms): 18 s on one H200.", "DD-RSH-CAM single point, with a search for lower states, in our DFT code (55 atoms): 30 s on one H200.", "HSE06 single point of a reference in our DFT code (2 atoms): 21 s on 8 vCPUs (AMD EPYC).", "r²SCAN+rVV10 single point, with a search for lower states, in our DFT code, 4 runs (54 to 55 atoms): 29 to 79 s each on 8 vCPUs (AMD EPYC, Intel Xeon).", "r²SCAN+rVV10 single point of a reference in our DFT code (2 atoms): 5 s on 8 vCPUs (AMD EPYC)."]}